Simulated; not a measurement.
{"formula": "CoB", "space_group": "Cmcm", "property": "magnetic ground state among collinear orders", "method": {"name": "r²SCAN", "program": "dft", "known_error": "On metals of V to Ni other than oxides and halides in our tests, it told rightly whether a magnet has a net moment or is an antiferromagnet in 82 of 96, made strong magnets' net moments 14% too large on average, and gave moments to 13 of 22 that have no magnetic order. Its competing phases and elements may have used any of our builds. Put on one zero, their energies agreed within 0.13 meV per atom in nine of ten, but about one magnetic run in fifty ended in another state."}, "notes": ["The moments are spins alone, and a site's is that within a sphere whose radius is about 0.4 of its atom's shortest bond.", "r²SCAN puts the magnetic metals Cr, Fe and Co too low in energy beside many of their compounds, so one that has been made can seem unstable, most of all where that element is among its competing phases.", "Plain r²SCAN's moments in the antiferromagnetic metals that we tested were about right where the measured ones are large, but 1 to 2 μB too high where those are about 2 μB or less. Plain r²SCAN also gives moments, small or large, to many metals that have no magnetic order."], "values": {"magnetic_order": "antiferromagnetic", "kind_of_order_is_decided_in_this_method": false, "net_moment_μB_per_formula_unit": 0.0, "site_moments_μB": {"Co": [0.24, -0.24]}}, "structure": {"cell": {"a": 2.843, "b": 7.128, "c": 3.014}, "sites": [["Co", "4c", 0, 0.1387, 0.25], ["B", "4c", 0, 0.4269, 0.25]], "relaxed_in": "r²SCAN", "starting_structure": "a calculated one from the Alexandria database"}, "ground_state": {"method": "r²SCAN", "program": "dft", "energy_above_hull_meV_per_atom": 20}, "notes_on_the_results": {"notes": ["The crystal lies 20 meV per atom above another structure of this formula, a measured one (COD 9008945) in space group Pnma.", "The magnetic order is undecided, since the lowest states are too close to rank with confidence. The values are for one of them. Spins are parallel out to 2.49 Å, and opposed in half of the Co–Co pairs at 2.61 Å and in all at 2.84 Å. DFT often gives a metal weak moments that the real one lacks, so this one's may not be real.", "This is the lowest state found from ten collinear starts. With the two compared states relaxed and with the full k-points, this state lies 0.3 meV per Co below the state without moments."]}}